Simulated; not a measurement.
{"formula": "TeO3", "space_group": "R-3c", "property": "point defect", "of": {"defect": "S on O's site"}, "method": {"name": "r²SCAN supercell at one k-point, searched from several starting structures in PBEsol, relaxed in VASP, given its energies by single points in our DFT code, corrected for its size, and set against HSE06's band edges", "program": "VASP 6.6.1 for the supercells' structures, with our DFT code for their energies, our DFT code for the band edges and the permittivity, and pydefect 0.10.1 for the correction", "known_error": "This sort of defect wasn't checked systematically, but donors' levels deeper than 0.1 eV were 0.4 eV from measured ones on average, and anion vacancies' 0.6 eV; formation energies were 0.5 eV off for Schottky and Frenkel pairs, nearly all in halides, and a like calculation of neutral oxygen vacancies was 0.8 eV off. All those tests but the oxygen vacancies' had VASP's energies for the supercells, and not our DFT code's. The cells weren't relaxed again in our DFT code, which would usually change the energies only slightly."}, "notes": ["Charges from +4 to −2 were calculated, in a supercell of 64 atoms whose images lie 9.9 Å apart. There, at one mean-value k-point, away from Γ, VASP relaxed 21 defect structures with PBEsol, and then, with r²SCAN, the best at each charge that the defect held. A relaxation stops, often at its first step in the second functional, once it is predicted to gain under 4 meV more in the first or 8 meV in the second, and that gain is counted. One that runs out of steps may have up to 50 meV left. The size correction (after Kumagai and Oba) uses a static permittivity of 11.6 to 14.7 by axis.", "The remaining notes are on the crystal's structure and ground state.", "The gap in r²SCAN is typically 20 to 30% too narrow, by our tests."], "caution": "Some of these results are doubtful; see the notes after them.", "structure": {"cell": {"a": 4.945, "c": 13.079}, "sites": [["Te", "6b", 0, 0, 0], ["O", "18e", 0.3644, 0, 0.25]], "relaxed_in": "r²SCAN", "starting_structure": "a measured one from the Crystallography Open Database"}, "values": {"host_band_gap_eV": 2.93, "stable_charges": null, "transition_levels": [{"charges": "+4/+3", "above_valence_band_eV": null, "below_conduction_band_eV": null}, {"charges": "+3/+2", "above_valence_band_eV": null, "below_conduction_band_eV": null}, {"charges": "+2/0", "above_valence_band_eV": null, "below_conduction_band_eV": null}], "formation_energy_with_fermi_level_at_valence_band_top_eV": {"+4": null, "+3": null, "+2": null, "+1": null, "0": 7.74}, "formation_energy_with_fermi_level_in_mid_gap_eV": 5.75, "growth_for_these_energies": {"chemical_potentials_from_elements_at_0_K_eV": {"S": -4.24, "O": -0.45}, "in_equilibrium_with": ["solid Te₂O₅ from the Materials Project", "solid Te₂SO₇ from the Materials Project"]}, "unpaired_electrons": {"+4": null, "+3": 1, "+2": 0, "0": 0}}, "ground_state": {"method": "r²SCAN", "program": "our DFT code", "energy_above_hull_meV_per_atom": 0, "magnetic_order": "none"}, "notes_on_the_results": {"notes": ["Aligned by the mean electrostatic potential, HSE06's valence-band top lies 0.90 eV below r²SCAN's, and its conduction-band bottom 0.14 eV above r²SCAN's, whose gap is 1.90 eV with the supercell's settings. These values leave out spin–orbit coupling, which hardly changes the ground state's gap. Unless it is said below, a deep level stays put while those edges move, so its depth changes by that edge's shift.", "The formation energies and levels are from single points in our DFT code with r²SCAN, at the same k-point, on the structures that VASP relaxed: the perfect cell's and the defect's at charges of +4, +3, +2, +1 and 0. The elements' energies are our DFT code's too, as the chemical potentials are. The structures, the spins, the orbitals that decide which states count and the relaxation that follows a capture are VASP's. So are r²SCAN's own gap and band edges above, and the energy by which the perfect crystal traps a carrier, which therefore compares only roughly with the energies here.", "At a charge of 0, it has 2 Te at 2.29 Å and 6 O at 2.70 to 2.78 Å, where O had 2 Te at 1.92 Å and 4 O at 2.69 to 2.84 Å, and lies 0.6 Å off the site. At a charge of +2, it has 3 O at 1.56 to 1.61 Å, where O had 2 Te at 1.92 Å, and lies 2.3 Å off the site. At a charge of +3, with one unpaired electron and 64% of the atoms' spin on two O and one Te, it has 3 O at 1.59 Å, where O had 2 Te at 1.92 Å, and lies 2.3 Å off the site. At a charge of +4, it has 3 O at 1.51 to 1.67 Å, where O had 2 Te at 1.92 Å, and lies 2.2 Å off the site.", "By these energies the crystal can't form from O₂ at 1000 K and 1 bar (−1.10 eV for O), so the growth that needs the least of that gas is taken, whether or not it is the best.", "Where this defect's charge is +4, +3 or +2, an atom has left its site, or a carrier lies some way off, so the defect has no clear centre. The size correction's point charge is then put at whichever of several places, among the defect's parts, makes the correction largest. One point charge describes so extended a defect only roughly, so those energies and their levels are less sure.", "The size correction reaches 3.0 eV, so the energy at a charge of +4 and +3 is less sure. By this method, the last hole at a charge of +4 is bound hardly more deeply, if at all, than one that traps itself in the perfect crystal, which gains 0.48 eV with its self-interaction avoided. So it may belong or pass to the host, and that charge may not be stable. No charge more positive than +4 was calculated, though it may reach one, so a level may be missing, and the formation energy too high. At a charge of +2, +3 and +4 it has moved so far that it is really an interstitial beside a vacancy. An electron that might trap itself beside it wasn't sought. Only the nearest neighbours are listed, so longer bonds may be left out. HSE06 often makes so wide a gap too narrow, by a few tenths of an eV or, in the widest, by over 2 eV, so levels may lie further from one edge or both than is given, and one just inside the true gap may be missed. The edges' error also passes into the formation energies of charged states, and of those with a shallow or localised carrier.", "At some charges this defect may be lower with a carrier that traps itself beside it, since such a trap wasn't sought at every charge. So the values that this is likeliest to change aren't given, and the others are for the structures that were found.", "At one or more charges, the potentials at the distant atoms, on which the correction for the supercell's size is aligned, disagree among themselves. So that correction is unusually uncertain there, and the values that it's likeliest to spoil aren't given.", "With two or more holes, this defect may have a lower structure than the search found, since the atoms around it can then bond or move in more ways than were tried. So the values that this is likeliest to change aren't given, and the others are for the structures that were found."]}, "run_times": {"this_property": ["Our DFT code, r²SCAN single point, 7 runs: from 5 s (8 atoms, 100 k-points) to 65 s (64 atoms, 1 k-point, spin-polarised, charged cell) on 4 vCPUs, summing to 4.0 min.", "Our DFT code, HSE06 single point with band energies (8 atoms, 100 k-points, bands at 2 k-points): 22 s on 16 vCPUs (AMD EPYC).", "Our DFT code, r²SCAN single point with band energies (8 atoms, 6×6×6 k-mesh, bands at 4 k-points): 5 s on 4 vCPUs (AMD EPYC).", "Our DFT code, r²SCAN DFPT Γ-point phonons, permittivity and Born charges with their ground state (8 atoms, 196 k-points, 196-point k-mesh for the density and further k-points of its own for the field's response): 22 s on 16 vCPUs (AMD EPYC).", "pydefect, finite-size charge corrections, 25 runs: 2 to 3 s each on 4 vCPUs (AMD EPYC), summing to 58 s.", "Its runs, timed or not, include those on the perfect crystal, and any on an element, but not those behind its hull of competing phases."]}}